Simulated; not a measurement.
{"formula": "Dy2AuAl6Si4", "space_group": "R-3m", "property": "Mössbauer parameters", "of": {"nucleus": "197Au"}, "method": {"name": "r²SCAN", "program": "our DFT code", "known_error": "Those of linear gold(I) were 11 to 38% too small, and those of square-planar gold(III) up to 1.9 mm/s off, most of all where the measured one is near zero."}, "notes": ["Spin–orbit coupling is left out, which can move the gradients at and beside Au. In our tests it moved some heavy elements' by next to nothing, and Bi's in Bi₂Se₃ by over half.", "The line was fitted to shifts from −1.47 to +2.45 mm/s, so one outside that range may be further off.", "The remaining notes are on the crystal's structure and ground state.", "Dy is calculated as trivalent, with its 4f electrons held in the core, so their moment and levels are left out. Its PAW file is pslibrary's, regenerated with an added f projector that was set by agreement with VASP.", "The ground state's values with spin–orbit coupling are our DFT code's without it, plus the changes that VASP finds in r²SCAN, since our DFT code can't add it with our PAW files that hold 4f electrons in the core."], "values": {"sites": {"Au": {"isomer_shift_mm_per_s": null, "quadrupole_splitting_mm_per_s": 0.85, "Vzz_1e21_V_per_m2": 8.02, "asymmetry": 0, "Vzz_axis": "along c (towards a neighbouring Al)"}}}, "structure": {"cell": {"a": 4.179, "c": 50.357}, "sites": [["Dy", "6c", 0, 0, 0.4343], ["Au", "3a", 0, 0, 0], ["Al", "6c", 0, 0, 0.0516], ["Al", "6c", 0, 0, 0.1852], ["Al", "6c", 0, 0, 0.317], ["Si", "6c", 0, 0, 0.1352], ["Si", "6c", 0, 0, 0.2661]], "relaxed_in": "r²SCAN", "starting_structure": "a measured one from the Crystallography Open Database"}, "ground_state": {"method": "r²SCAN", "program": "our DFT code", "energy_above_hull_meV_per_atom": 0, "magnetic_order_without_4f_moments": "none"}, "notes_on_the_results": {"notes": ["The parameters are for atoms at rest. Velocities are for the γ ray of 77.3 keV. The splitting has the sign of eQVzz, for the ground level's tabulated quadrupole moment Q of +547 mb (Stone, IAEA, INDC(NDS)-0833, 2021).", "At Au the isomer shift comes out as +5.80 mm/s.", "By Löwdin's projections in our DFT code, Au's d orbitals hold 9.47 electrons, and dxy + dx²−y² − (dxz + dyz)/2 − dz² is +0.01, with z along the axis of Vzz. These counts move charge from anions to cations, so they compare only between sites with like neighbours, and to about 0.03 electron. A positive imbalance makes Vzz more positive, but uneven p orbitals, which aren't counted, often outweigh it.", "The isomer shift is against a source in Pt, from the density at the nucleus by a straight line that is fitted to the measured shifts of 12 sites. It misses those by nearly a fifth of their range, so the shift isn't given as a value. Any hyperfine field from the 4f moments of Dy is left out."]}, "run_times": {"this_property": ["Our DFT code, r²SCAN single point with electric field gradients (13 atoms, 675 k-points): 57 s on 4 vCPUs (Intel Xeon).", "Our DFT code, r²SCAN single point with electric field gradients on a coarser k-mesh as a check (13 atoms, 361 k-points): 12 s on 4 vCPUs (Intel Xeon).", "Our DFT code, r²SCAN single point (13 atoms, 361 k-points): 43 s on 4 vCPUs (Intel Xeon).", "Together these used 7.5 vCPU-minutes."]}}